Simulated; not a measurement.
{"formula": "YCoSi3", "space_group": "I4mm", "property": "plasma frequency and Fermi velocity", "method": {"name": "r²SCAN", "program": "The DFT code and BoltzTraP2 26.3.1", "known_error": "In our tests on 28 metals, its plasma frequencies missed the measured ones by 13% in the median and were mostly too high, most of all in the magnets Fe and FeSn, at 1.7 and 2.6 times the measured."}, "notes": ["BoltzTraP2 interpolated the bands from 264 irreducible k-points. The sums over the Fermi surface are at 300 K, without spin–orbit coupling. The plasma frequency is Drude's, unscreened. All electrons are taken to have one mean free path λ, which isn't calculated. Correlations that make electrons heavier are left out.", "The remaining notes are on the crystal's structure and ground state.", "r²SCAN puts the magnetic metals Cr, Fe and Co too low in energy beside many of their compounds, so one that has been made can seem unstable, most of all where that element is among its competing phases."], "values": {"plasma_frequency_eV": 4.03, "rms_fermi_velocity_1e5_m_per_s": 5.86, "resistivity_times_mean_free_path_1e-16_ohm_m2": 19.0, "lowest_plasma_frequency_eV": 3.6, "highest_plasma_frequency_eV": 4.22, "resistivity_times_mean_free_path_along_best_axis_1e-16_ohm_m2": 19.0, "resistivity_times_mean_free_path_along_worst_axis_1e-16_ohm_m2": 19.1}, "structure": {"cell": {"a": 4.037, "c": 9.49}, "sites": [["Y", "2a", 0, 0, 0], ["Co", "2a", 0, 0, 0.3439], ["Si", "2a", 0, 0, 0.5754], ["Si", "4b", 0, 0.5, 0.2425]], "relaxed_in": "r²SCAN", "starting_structure": "a calculated one from the Alexandria database"}, "ground_state": {"method": "r²SCAN", "program": "dft", "energy_above_hull_meV_per_atom": 7, "magnetic_order": "none"}, "notes_on_the_results": {"notes": ["The plasma frequency is 4.22 eV in the ab plane and 3.60 along c, with a root mean square of 4.03. On their own k-mesh, these sums have 0.28 states per eV and atom at the Fermi level.", "The resistivity times λ is 19.0 × 10⁻¹⁶ Ω m² in the ab plane and 19.1 along c, with a harmonic mean of 19.0."]}, "run_times": {"this_property": ["r²SCAN single point with band energies, 3 runs (5 atoms, 600 k-points): from 12 s (bands at 100 k-points) to 18 s (bands at 320 k-points) on 4 vCPUs (AMD EPYC), summing to 45 s.", "BoltzTraP2, band interpolation and Boltzmann transport, 2 runs (5 atoms, 3 bands): 8 s (264 irreducible k-points) and 9 s (100 irreducible k-points) on 4 vCPUs (Intel Xeon).", "Together these used 4.1 vCPU-minutes."]}}